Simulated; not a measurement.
{"molecule": "TeH(NCO)", "what": "The cross section and rate for the ionisation of hydrido(isocyanato)tellurium by electrons, with its polarisability, in the gas", "formula": "CHNOTe", "ligands": {"NCO": "isocyanato"}, "about": "Each species is calculated as one molecule in vacuum, in its lowest form found. Molecules are chosen to fill series, and some have never been made.", "series": ["The ions of MH(NCO), in the gas", "The ions of Te(NCO)X, in the gas", "The ions of TeHX, in the gas", "The ions of TeH₂₋ₙ(NCO)ₙ, in the gas"], "method": {"structure": "The lowest form found of the neutral, a singlet, from starts that the learned potential OrbMol-v2 proposed. It was relaxed in ωB97X-D3(BJ), in PySCF.", "cross_section": "The binary-encounter-Bethe (BEB) model of Kim and Rudd (Phys. Rev. A 50, 3954), a formula with no fitted constant, on the binding and kinetic energies of Hartree–Fock orbitals from PySCF 2.15.1. Those are in def2-TZVP. The level with the largest share (93%) of the orbital that ωB97X-D3(BJ)'s ion lacks is moved to ωB97M-V's vertical ionisation energy, as is any that lies above that, and the others keep Hartree–Fock's energies, which are often too deep. The rates depend strongly on those levels, so they're rougher than the peak. It's the total over all the ions that a collision gives, but leaves out excitation followed by autoionisation. Orbitals of like energies are listed together. Atoms beyond Ne have that basis uncontracted, and SBKJC core potentials, after Huo and Kim (Chem. Phys. Lett. 319, 576). Ionisation from those cores is left out.", "on_G₀W₀'s_levels": "The same sum, on ωB97X-D3(BJ)'s orbitals in that basis, with their binding energies from PySCF's G₀W₀ (density-fitted, by analytic continuation), and with no level moved. Each estimates a band of the photoelectron spectrum, without spin–orbit coupling, though beyond about 20 eV a real band often breaks up into satellites. Levels that DFT puts deeper than 40 eV only keep DFT's energies, and are marked so. A level's make-up is Löwdin's, in the free atoms' orbitals.", "dipole_and_polarisability": "ωB97M-V without its VV10 term, in PySCF, with all electrons in x2c-TZVPPall and diffuse functions. The polarisability is the electronic part alone, from the dipole in small static fields."}, "checks_against_measurements": ["On 13 measured peak cross sections of main-group molecules (etchants, CO2 and halides of Si, Ga, Ge and Sn), BEB on Hartree–Fock's levels is off by a mean of 1.54 Å² (20.6%), and it misses the limits that were set beforehand (20% in values, 50% in their differences, and 85% of those with the right sign). Its mean signed error is -9.8%, and its largest is 3.71 Å². Its differences between related molecules are 38% off, and 10 of the 11 that are clearly not zero have the right sign. On those 13, BEB on G₀W₀'s levels is off by 22.7%, and misses the limits too. On 7 more (alcohols, oxides of nitrogen and C2H2), which are too few to judge, the two are off by 12.5% and 20.6%, or 16.1% and 19.5% with a rough value for SiMe4.", "The rates, and the cross sections away from the peak, aren't checked.", "On 240 measured photoelectron bands up to 20 eV, of 50 small closed-shell molecules with no metal (matched in order), G₀W₀ is off by a mean of 0.24 eV (1.6%) and at most 1.0 eV, which passes the limit of 3% that was set beforehand. On 58 measured first bands of closed shells, many with heavy atoms, G₀W₀ is off by a mean of 0.15 eV (1.3%) and at most 0.5 eV, which passes the limit of 3% that was set beforehand. Radicals' aren't checked.", "On 16 measured polarisabilities (of hydrides, halides, three metallocenes and OsO4), ωB97M-V is off by a mean of 0.31 Å³ (3.6%), which passes the limit of 6% that was set beforehand, as do its trends. It had no case like this one, so this counts as unchecked."], "vertical_ionisation_energy_eV": {"ωB97M-V": 8.85, "PBE0-D3(BJ)": 8.76, "r²SCAN-D4": 8.66, "B2GP-PLYP-D3(BJ)": 8.78, "CCSD(T)": 8.86}, "Hartree–Fock_orbitals_[binding_eV,kinetic_eV,electrons]": [[8.8, 18.1, 2, "moved to the ionisation energy"], [11.7, 35.7, 2], [12.8, 45.3, 2], [14.1, 28.3, 2], [17.6, 43.5, 6], [19.9, 68.7, 2], [24.0, 21.1, 2], [34.1, 57.6, 2], [39.8, 74.9, 2], [310.1, 435.9, 2], [424.3, 601.9, 2], [560.8, 794.4, 2]], "BEB_cross_section_Å²": {"10 eV": 0.281, "12 eV": 0.786, "15 eV": 1.82, "20 eV": 3.61, "30 eV": 6.34, "50 eV": 8.52, "70 eV": 8.97, "100 eV": 8.71, "200 eV": 6.92, "500 eV": 4.07, "1000 eV": 2.47}, "its_peak": {"eV": 73, "Å²": 8.98}, "BEB_rate_coefficient_for_Maxwellian_electrons_m³_per_s": {"kT = 2 eV": {"value": 3.9e-16, "with_the_methods'_highest_and_lowest_ionisation_energies": [3.9e-16, 4.4e-16]}, "kT = 3 eV": {"value": 2.6e-15, "with_the_methods'_highest_and_lowest_ionisation_energies": [2.6e-15, 2.8e-15]}, "kT = 5 eV": {"value": 1.4e-14, "with_the_methods'_highest_and_lowest_ionisation_energies": [1.4e-14, 1.5e-14]}, "kT = 10 eV": {"value": 6.7e-14, "with_the_methods'_highest_and_lowest_ionisation_energies": [6.6e-14, 6.8e-14]}}, "on_G₀W₀'s_levels": {"G₀W₀_levels_[binding_eV,kinetic_eV,electrons,make-up]": [[8.7, 21.6, 2, "81% Te 5p"], [11.2, 43.2, 2, "41% N 2p, 25% O 2p"], [11.8, 45.6, 2, "46% N 2p, 36% O 2p"], [13.4, 25.0, 2, "40% Te 5p, 23% H 1s"], [15.6, 47.3, 2, "34% N 2p, 20% O 2p"], [15.9, 45.3, 2, "39% O 2p, 38% C 2p"], [16.2, 40.5, 2, "28% O 2p, 25% C 2p"], [17.5, 67.9, 2, "56% O 2p, 20% O 2s"], [21.5, 19.5, 2, "59% Te 5s, 24% N 2p"], [29.0, 58.4, 2, "46% N 2s, 26% C 2p"], [33.8, 76.1, 2, "55% O 2s"], [283.3, 435.2, 2, "99% C 1s", "DFT's"], [392.9, 601.3, 2, "100% N 1s", "DFT's"], [524.1, 793.7, 2, "100% O 1s", "DFT's"]], "BEB_cross_section_Å²": {"10 eV": 0.294, "12 eV": 0.831, "15 eV": 1.99, "20 eV": 4.11, "30 eV": 7.13, "50 eV": 9.5, "70 eV": 9.96, "100 eV": 9.64, "200 eV": 7.62, "500 eV": 4.47, "1000 eV": 2.71}, "its_peak": {"eV": 72, "Å²": 9.96}, "BEB_rate_coefficient_for_Maxwellian_electrons_m³_per_s": {"kT = 2 eV": 4.3e-16, "kT = 3 eV": 2.8e-15, "kT = 5 eV": 1.6e-14, "kT = 10 eV": 7.5e-14}, "agreement": "Its first level, at 8.73 eV, is 1% below ωB97M-V's vertical ionisation energy without its spin–orbit shift. Its peak is 11% above that on Hartree–Fock's levels, and its rate at kT = 3 eV is 10% above theirs."}, "in_ωB97M-V": {"dipole_moment_D": 2.86, "mean_polarisability_Å³": 9.22}, "atoms_in_ωB97X-D3(BJ)_Å": "Te 0.000 0.000 0.000; H -0.257 -1.494 -0.650; O -1.694 0.746 3.568; C -1.366 0.182 2.598; N -1.073 -0.472 1.630", "run_times": ["ωB97X-D3(BJ) relaxations of a neutral species, with its vibrations, and its single points in four functionals and with spin–orbit coupling, and its ions at that structure, its Hartree–Fock orbitals and its dipole in small fields, in PySCF (5 atoms): 309 s on 4 vCPUs (AMD EPYC).", "ωB97X-D3(BJ) single points of a neutral and its cation, with the neutral's Hartree–Fock orbitals and G0W0 levels, in PySCF (5 atoms): 26 s on 4 vCPUs (Intel Xeon)."]}